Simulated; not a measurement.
{"film": "amorphous Ga₂O₃", "guest": "Os", "method": "Plane-wave PAW DFT in our DFT code, at Γ, in fixed periodic cells with one added atom of the guest. Many starts were proposed by a learned potential, and r²SCAN found every structure here, with a cutoff of 330 eV, coarse grids and a held total spin. Energies are single points at those structures, with a free spin and the program's search for lower electronic states, in r²SCAN, r²SCAN+rVV10 and PBEsol at 570 eV, and in HSE06 and DD-PBE0 at 510 eV. (The cutoffs are smooth, and the program's warnings quote their upper ends, 10% higher.) Another method may prefer another site, spin or path than r²SCAN's. DD-PBE0 is PBE0 with 1/ε∞ of exact exchange, here 0.29. A full shell with a wide gap was tested for a magnetic state only in r²SCAN. There is no spin–orbit coupling, and no thermal or zero-point term. A cell's highest filled and lowest empty Kohn–Sham levels are given where they lie at the guest, shifted for its images, which can put them outside the gap.", "cells": "The film is modelled by 6 periodic cells, with no surface, which were chosen from 8 for a low energy and a wide gap. First the learned potential PET-MAD-S 1.6 quenched them from the melt at a median rate of about 50 K/ps, with springs to keep hot anions from pairing. r²SCAN, in an earlier build of our DFT code, then aged each by keeping whichever of over 100 local disturbances lowered it, and r²SCAN+rVV10 relaxed it to zero stress. This record uses 2 of them.", "check_against_measurements": "We found no measured energy of solution or charge level to check these against. Ten ions' bonds in silica, two silicate glasses and As₂Se₃ were a mean of 3.7% from those in X-ray absorption, and mostly too long, which missed our mark of 3%. The measured ions have compensating charges nearby, which these lack, and six are in a glass of another composition.", "known_errors": "Cells scatter by a median 0.14 eV, and in 10 trials another seed's first search moved the stablest energy by a mean of 0.15 eV (each about 6% of a typical one), and at worst by 0.65 eV. In cells four times as large, 9 energies at charge +1 moved by a mean of 0.02 eV (about 1%), 16 at +2 by 0.10 eV (2%), and 10 at higher charges by 0.25 eV (5%), and at worst by 0.53 eV. About a tenth of charged sites have a potential that is centred away from the guest, and can be further off. VASP's r²SCAN, at the same structures, differed from 21 energies of solution by a mean of 0.04 eV (1.5%). A search twice as hard found a site over 0.1 eV lower for 16 of 81 charges, and ended that much higher for 3. Real films have rarer and deeper sites, and other defects, than a few small cells do, and their density may differ.", "film_alone": {"atoms_in_a_cell": {"Ga": 42, "O": 63}, "density_g_per_cm3": 5.33, "r²SCAN_permittivity_at_Γ_as_a_median_of_three_cells": {"static": 11.27, "optical": 3.47}, "gap_at_Γ_eV": {"r²SCAN": 2.6, "r²SCAN+rVV10": 2.55, "PBEsol": 1.95, "HSE06": 3.78, "DD-PBE0": 4.93}}, "definitions": "An energy of solution is that of moving one atom from its own crystal (hcp Os, relaxed in each semilocal method on a dense mesh), or from the vacuum, to the lowest site found in a cell. Any electrons go to or from the middle of that method's gap. A real contact sets another Fermi level, and each eV higher adds the charge × 1 eV, so a negative energy needn't mean that the metal dissolves. A charge is the whole cell's, and needn't be the guest's oxidation state. Its images are corrected by Kumagai and Oba's scheme. Charges from −1 to +4 were tried. A learned potential relaxed over 100 starts in a cell, in its voids and its bonds, and at each charge r²SCAN relaxed the lowest few and some others. In cell 1 r²SCAN also started from low sites found there for Au, Ga and Rh. In cell 2 r²SCAN also started from low sites found there for Ir. The guest replaces no atom, so a slow reaction with the film could end lower. A charge has values only if r²SCAN leaves no loose electron, hole or spin in the film in at least half of the cells, though the film's own bonds may take up or give a pair of electrons. A level under 0 or over the gap lies in a band. Two of the film's atoms count as bonded up to 0.33 Å over their covalent radii's sum, unless both are Si, Ge, B or P and they share two or more N, O or C neighbours. A bond is listed as broken or made only if their distance also changes by over 0.5 Å, and a metal's contacts with metals, Si or Ge aren't listed.", "references'_moments_μB": {"the_free_atom": 4.0}, "methods_agree_on": {"the_sign_from_its_crystal": true, "the_sign_from_the_free_atom": true}, "doubts": ["Some of these results are doubtful; see the notes after them."], "notes_on_the_results": {"doubts": ["At charge 0 in cell 2, in r²SCAN, r²SCAN+rVV10, PBEsol, HSE06 and DD-PBE0, an electron lies in the film, away from the guest.", "At charge 0 in cell 2, the program questions the state or energy in HSE06 and DD-PBE0 (gap_may_close).", "At charge 0 in cell 2, the film ends 0.66 eV lower in r²SCAN once the guest is taken out again, and that gain isn't counted.", "At charge 0, the cells' sites rank quite differently in PBEsol and DD-PBE0 than in r²SCAN, so the mean there is probably too high, and its levels unsure.", "At charge +2 in cell 1, in r²SCAN, r²SCAN+rVV10, PBEsol, HSE06 and DD-PBE0, an electron lies in the film, away from the guest.", "At charge +2 in cell 1, the program questions the state or energy in HSE06 and DD-PBE0 (gap_may_close).", "At charge +3 in cell 2, the film ends 0.73 eV lower in r²SCAN once the guest is taken out again, and that gain isn't counted.", "At charge +4 in cell 2, a site that was lower only by the film's own settling was passed over."]}, "run_times": ["the guest's starting places, by geometry alone, 2 runs: 9 to 15 s each on 4 vCPUs (AMD EPYC 9755).", "relaxations with a learned potential, and not DFT, 24 runs (106 atoms): 5 to 20 s each on one shared H100.", "relaxations at each charge, in r²SCAN at the searches' cutoff, in our DFT code, 2 runs (106 atoms): 252 to 276 s each on one H100.", "relaxations at each charge, in r²SCAN at the searches' cutoff, in our DFT code, 13 runs (106 atoms): 374 to 2,511 s each on 4 vCPUs (AMD EPYC 9755).", "relaxations of the film with the guest taken out, in r²SCAN at the searches' cutoff, in our DFT code, 13 runs (105 atoms): 125 to 2,087 s each on 4 vCPUs (AMD EPYC 9755).", "single points in r²SCAN, with the search for lower states, in our DFT code, 13 runs (105 atoms): 46 to 361 s each on 8 vCPUs (AMD EPYC 9755).", "single points in r²SCAN, then r²SCAN+rVV10, then PBEsol, with the search for lower states, in our DFT code, 14 runs (105 to 106 atoms): 54 to 455 s each on 8 vCPUs (AMD EPYC, AMD EPYC 9755).", "single points in HSE06, then DD-PBE0, with the search for lower states, in our DFT code, 2 runs (105 atoms): 13 s each on one H200.", "single points in HSE06, then DD-PBE0, with the search for lower states, in our DFT code, 12 runs (106 atoms): 29 to 58 s each on one H100.", "the free atom in r²SCAN, in our DFT code (1 atoms): 30 s on 8 vCPUs (AMD EPYC).", "the free atom in r²SCAN+rVV10, in our DFT code (1 atoms): 38 s on 8 vCPUs (AMD EPYC).", "the free atom in PBEsol, in our DFT code (1 atoms): 22 s on 8 vCPUs (AMD EPYC).", "the free atom in HSE06, in our DFT code (1 atoms): 49 s on 8 vCPUs (AMD EPYC).", "the free atom in DD-PBE0, in our DFT code (1 atoms): 102 s on 8 vCPUs (AMD EPYC 9755).", "the guest's own crystal, relaxed in r²SCAN, in our DFT code (2 atoms): 19 s on 8 vCPUs (AMD EPYC).", "the guest's own crystal, relaxed in r²SCAN+rVV10, in our DFT code (2 atoms): 22 s on 8 vCPUs (AMD EPYC).", "the guest's own crystal, relaxed in PBEsol, in our DFT code (2 atoms): 13 s on 8 vCPUs (AMD EPYC)."]}